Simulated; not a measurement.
{"formula": "Rb2Ni3S4", "space_group": "Fmmm", "property": "band gap", "method": {"name": "HSE06, without phonons or spin–orbit coupling, but for the values that name the coupling", "program": "dft", "known_error": "In our tests on eight compounds of Cr, Fe, Co or Ni without moments, HSE06's gap was always wider than the measured one, by 0.5 to 2.3 eV, about as much as it lay above plain r²SCAN's."}, "notes": ["HSE06's band edges were sought on its k-mesh, at points where the ground state's bands lie at or near their edges, and where its own levels pointed to a narrower gap. So a place that symmetry doesn't fix is usually taken from those bands, and is only rough.", "Coordinates of k are in the reciprocal axes of the conventional cell."], "values": {"band_gap_eV": 2.27, "gap_type": "indirect", "valence_top_at": "near k = (0.69, 0.01, 0.01)", "conduction_bottom_at": "near k = (0.41, 0.01, 1)", "least_direct_gap_eV": 2.6, "least_direct_gap_at": "near k = (0.48, 0.04, 1)", "band_gap_with_spin_orbit_eV": 2.27}, "structure": {"cell": {"a": 5.865, "b": 9.934, "c": 13.804}, "sites": [["Rb", "8i", 0, 0, 0.3383], ["Ni", "4a", 0, 0, 0], ["Ni", "8e", 0.25, 0.25, 0], ["S", "16m", 0, 0.1677, 0.1037]], "relaxed_in": "r²SCAN", "starting_structure": "a calculated one from the Materials Project"}, "ground_state": {"method": "r²SCAN", "program": "dft", "energy_above_hull_meV_per_atom": 0, "band_gap_eV": 1.02, "magnetic_order": "none"}, "notes_on_the_results": {"notes": ["Spin–orbit coupling doesn't change the gap in r²SCAN on this structure, and so is taken not to change HSE06's."]}, "run_times": {"this_property": ["HSE06 single point with band energies (9 atoms, 5×5×5 k-mesh, bands at 9 k-points): 28 s on 16 vCPUs (AMD EPYC).", "r²SCAN+SOC single point with band energies (9 atoms, 48 k-points, with a search for the band edges over many further k-points): 17 s on 16 vCPUs (Intel Xeon).", "Together these used 12 vCPU-minutes.", "Of these, the runs added for a study of the band edges with spin–orbit coupling (methods run: r²SCAN+SOC) used 4.5 vCPU-minutes.", "A calculation may also rest on runs that weren't added for it."]}}